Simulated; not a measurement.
{"formula": "HfNbB2", "space_group": "Amm2", "property": "electric field gradients and quadrupole couplings", "method": {"name": "r²SCAN", "program": "dft", "known_error": "In our tests on 74 crystals, 83 quadrupole couplings of various elements lay typically 10% from the measured ones, and within 25% four times in five, though small ones can be far off."}, "notes": ["The gradients are for atoms at rest. Vzz is the tensor's principal value of largest size. A coupling is the size of eQVzz/h, for the isotope's tabulated quadrupole moment Q (Stone, IAEA, INDC(NDS)-0833, 2021). A site's number counts its element's sites in the structure's order.", "Spin–orbit coupling is left out, which can move the gradients at and beside Hf. In our tests it moved some heavy elements' by next to nothing, and Bi's in Bi₂Se₃ by over half."], "caution": "Some of these results are doubtful; see the notes after them.", "structure": {"cell": {"a": 3.172, "b": 3.387, "c": 9.029}, "sites": [["Hf", "2a", 0, 0, 0], ["Nb", "2b", 0.5, 0, 0.2883], ["B", "2a", 0, 0, 0.7062], ["B", "2b", 0.5, 0, 0.5964]], "relaxed_in": "r²SCAN", "starting_structure": "a calculated one from the Materials Project"}, "values": {"sites": {"Hf": {"Vzz_1e21_V_per_m2": -6.17, "asymmetry": 0.64, "isotope": "177Hf", "quadrupole_coupling_size_MHz": 503, "highest_NQR_line_MHz": 103}, "Nb": {"Vzz_1e21_V_per_m2": -5.1, "asymmetry": 0.18, "isotope": "93Nb", "quadrupole_coupling_size_MHz": 39.5, "highest_NQR_line_MHz": 6.56}, "B1": {"Vzz_1e21_V_per_m2": 0.21, "asymmetry": 0.76, "Vzz_axis": "along a", "isotope": "11B", "quadrupole_coupling_size_MHz": 0.202, "highest_NQR_line_MHz": 0.11}, "B2": {"Vzz_1e21_V_per_m2": -0.34, "asymmetry": 0.12, "Vzz_axis": "along b", "isotope": "11B", "quadrupole_coupling_size_MHz": 0.336, "highest_NQR_line_MHz": 0.169}}}, "ground_state": {"method": "r²SCAN", "program": "dft", "energy_above_hull_meV_per_atom": 8, "magnetic_order": "none"}, "notes_on_the_results": {"notes": ["By Löwdin's projections, B1's p orbital along the axis of Vzz holds 0.81 electrons, and the two across it 0.91 each on average; B2's p orbital along the axis of Vzz holds 0.93 electrons, and the two across it 0.86 each on average. These counts move charge from anions to cations, so they compare only between sites with like neighbours, and to about 0.03 electron. In our tests an imbalance of under 0.2 electron followed the gradient poorly.", "At Hf and Nb, a coarser mesh of k-points may change the gradient by up to a quarter, or by 0.04 × 10²¹ V/m² where it is small."]}, "run_times": {"this_property": ["r²SCAN single point with electric field gradients, 2 runs (4 atoms): 16 s (8,208 k-points) and 39 s (21,168 k-points) on 16 vCPUs (AMD EPYC).", "r²SCAN single point (4 atoms, 4,500 k-points): 45 s on 4 vCPUs (AMD EPYC).", "Together these used 18 vCPU-minutes."]}}